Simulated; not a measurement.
{"formula": "As2Se3", "space_group": "C2/m", "property": "point defect", "of": {"defect": "Dy on As's site", "site": ["As", "4i", 0.2955, 0, 0.8623]}, "method": {"name": "r²SCAN+rVV10 supercell at one k-point, searched from several starting structures in PBEsol, corrected for its size, and set against HSE06's band edges, with the energies of the states that are stable or nearly so from a larger supercell of 100 atoms, with the 4f electrons of Dy held in the core, as many as Dy³⁺ has", "program": "VASP 6.6.1, with our DFT code for the band edges and the permittivity, and pydefect 0.10.1 for the correction", "known_error": "This sort of defect wasn't checked systematically, but donors' levels deeper than 0.1 eV were 0.4 eV from measured ones on average, and anion vacancies' 0.6 eV; any level at which the 4f shell of Dy gains or loses an electron is missing, and so is any charge that needs one; formation energies were 0.5 eV off for Schottky and Frenkel pairs, nearly all in halides, and a like calculation of neutral oxygen vacancies was 0.8 eV off; those tests had no larger supercell."}, "notes": ["The 4f electrons of Dy are held in the core, so any band edge, level or trapping that they would bring is left out.", "An electron that might trap itself beside it wasn't sought. Only the nearest neighbours are listed, so longer bonds may be left out. An element's sites are numbered in the order in which the structure lists them.", "The remaining notes are on the crystal's structure and ground state.", "The measured crystal that matches it was made under high pressure, and may be only metastable at normal pressure.", "A real form can lie above another if it is made at high pressure or temperature. DFT can also misrank two forms, as r²SCAN puts rutile above anatase, and hcp Co above bcc."], "caution": "The crystal's structure or ground state is in some doubt; see the notes after the results.", "structure": {"cell": {"a": 13.679, "b": 3.734, "c": 9.503, "beta": 94.74}, "sites": [["As", "4i", 0.1154, 0, 0.4328], ["As", "4i", 0.2955, 0, 0.8623], ["Se", "4i", 0.1309, 0, 0.9661], ["Se", "4i", 0.2728, 0, 0.3346], ["Se", "4i", 0.4665, 0, 0.7111]], "relaxed_in": "r²SCAN+rVV10", "starting_structure": "a measured one from the Crystallography Open Database"}, "values": {"host_band_gap_eV": 1.06, "stable_charges": [0], "transition_levels": [], "formation_energy_with_fermi_level_at_valence_band_top_eV": {"+2": 0.93, "0": 0.51, "-2": 2.89}, "formation_energy_with_fermi_level_in_mid_gap_eV": 0.51, "growth_for_these_energies": {"favours_the_defect": "most", "chemical_potentials_from_elements_at_0_K_eV": {"Dy": -5.27, "As": -0.04}, "in_equilibrium_with": ["solid As₄Se₄ from the Materials Project", "solid Dy₈Se₁₅ (structure by analogy)"]}}, "ground_state": {"method": "r²SCAN+rVV10", "program": "our DFT code", "energy_above_hull_meV_per_atom": 14, "magnetic_order": "none"}, "notes_on_the_results": {"notes": ["Charges from +2 to −2 were calculated, in a supercell of 50 atoms whose images lie 9.5 Å apart. There, at one mean-value k-point, away from Γ, VASP relaxed 48 defect structures with PBEsol, and then, with r²SCAN+rVV10, the best at each charge that the defect held. A relaxation stops, often at its first step in the second functional, once it is predicted to gain under 4 meV more in the first or 8 meV in the second, and that gain is counted. One that runs out of steps may have up to 50 meV left. The size correction (after Kumagai and Oba) uses a static permittivity of 13 to 99 by axis. Each of two sites of As had its own search through the charges. The numbers here are for the site As2, on which the defect costs least in r²SCAN+rVV10, to within 0.1 eV, in mid-gap.", "Aligned by the mean electrostatic potential, HSE06's valence-band top lies 0.13 eV below r²SCAN+rVV10's, and its conduction-band bottom 0.18 eV above r²SCAN+rVV10's, whose gap is 0.75 eV with the supercell's settings. Unless it is said below, a deep level stays put while those edges move, so its depth changes by that edge's shift.", "With r²SCAN+rVV10, VASP also relaxed the states that are stable or nearly so in a larger supercell, of 100 atoms whose images lie 13.7 Å apart, and corrected them likewise. That changed their energies by +0.19 eV at 0 and +0.54 eV at −2. The results include those changes, while the structures and any other state's energy are the first cell's. Counting from the valence-band top, the first cell alone gave (0/−2) unsettled at 1.01 eV. A still larger cell might move the formation energy by up to as much again, either way.", "The defect is neutral at every Fermi level, with no level in the gap. No positive state was found to be stable in the gap (though the crossing (+2/0) lies only 0.21 eV inside the valence band). No negative state was found to be stable in the gap (though the crossing (0/−2) lies only 0.13 eV inside the conduction band).", "At a charge of 0, it has 6 Se at 2.81 to 2.84 Å, where As had 6 Se at 2.53 to 2.84 Å.", "At a charge of −2 it or the atoms near it can rearrange, but the best such structure that was found misses being stable by 0.27 eV where it comes nearest: it has 6 Se at 2.77 to 2.88 Å and 1 As at 3.07 Å, where As had 6 Se at 2.53 to 2.84 Å, and lies 0.5 Å off the site, and one Se atom has moved 0.7 Å away from the defect's site.", "The levels on the other site are only for information, and are from r²SCAN+rVV10's energies in the first supercell, counted from HSE06's valence-band top. On As1 it costs 0.16 eV more in mid-gap, and has no level in the gap.", "The remaining notes are on the crystal's structure and ground state.", "The crystal lies 14 meV per atom above another structure of this formula, a measured one (COD 9011471) in space group P2_1/c, whose strongest bonds, judged by their lengths, form layers.", "At its size, the gap in r²SCAN+rVV10 is typically 20 to 40% too narrow, by our tests, and can be under half the real one."]}, "run_times": {"this_property": ["Our DFT code, r²SCAN single point, 2 runs (10 atoms): 6 s (40 k-points) and 14 s (160 k-points) on 4 vCPUs (AMD EPYC).", "Our DFT code, r²SCAN single point with band energies, 2 runs (10 atoms, 108 k-points): 7 s (bands at 67 k-points) and 11 s (bands at 157 k-points) on 16 vCPUs (AMD EPYC).", "Our DFT code, r²SCAN single point with band energies, 5 runs (10 atoms): from 9 s (108 k-points, bands at 10 k-points) to 18 s (108 k-points, bands at 55 k-points) on 4 vCPUs (AMD EPYC), summing to 65 s.", "Our DFT code, HSE06 single point with band energies (10 atoms, 81 k-points, bands at 13 k-points): 4.7 min on 16 vCPUs (AMD EPYC).", "Our DFT code, r²SCAN DFPT Γ-point phonons, permittivity and Born charges with their ground state (10 atoms, 108 k-points, 450-point k-mesh for the density and further k-points of its own for the field's response): 3.0 min on 16 vCPUs (AMD EPYC).", "pydefect, finite-size charge corrections, 50 runs: 2 to 4 s each on 4 vCPUs, summing to 2.4 min.", "Its runs, timed or not, include those on the perfect crystal, and any on an element, but not those behind its hull of competing phases."]}}